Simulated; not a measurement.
{"film": "Ru", "face": "Ru(0001)", "precursor": "Ru(EtCp)(dmpd)", "co_reactants": ["CH3CH2OH"], "abbreviations": {"dmpd": "2,4-dimethylpentadienyl, C7H11", "Hdmpd": "2,4-dimethyl-1,3-pentadiene, C7H12", "EtCpH": "1-ethylcyclopentadiene, C7H10", "EtCp": "ethylcyclopentadienyl, C7H9"}, "about": "A calculated cycle of thermal atomic layer deposition (ALD), in growth on one face of the film itself, so it says nothing of nucleation on another material. Its values are calculated, and use a measurement only where they say so. The precursor and the process may never have been tried, and volatility wasn't calculated. * marks an adsorbed species, (g) a gas and (s) a solid. Formulas show which atoms are joined, and no multiple bonds.", "caveat": "In rev-vdW-DF2's tests of this slab with Cl, CO and an adatom, a finer k-mesh than the energies' moved an energy of adsorption by up to 0.01 eV (0.5%), a wider cell (where the site was the same) by 0.01 eV (0.6%), and more held layers by 0.07 eV (3.3%), where the percentages are of those energies' mean size.", "series": ["Thermal ALD on Ru(0001) with CH3CH2OH, in which the metal's precursor changes", "Thermal ALD on Ru(0001) from Ru(EtCp)(dmpd), in which the co-reactant changes", "Thermal ALD from Ru(EtCp)(dmpd) and CH3CH2OH, in which the film or its face changes"], "conditions": "Ru(EtCp)(dmpd) at 10 Pa for 2 s, then CH3CH2OH at 100 Pa for 10 s, each followed by 5 s in vacuum.", "method": {"slab": "The slab was cut from the crystal at rev-vdW-DF2's lattice (a = 2.711, c = 4.276 Å), and is 6.4 Å thick, with its lowest 50% of atoms held.", "dft": "Plane-wave PAW DFT in our DFT code. Each adsorbed fragment and each step was calculated alone on a slab about 11 to 14 Å wide. Learned potentials proposed poses and paths, and rev-vdW-DF2 gave the structures and the adsorbates' harmonic vibrations. r²SCAN+rVV10, optB88-vdW and RPBE are single points on those. optB88-vdW is close kin to rev-vdW-DF2, so their agreement shows little. RPBE has no dispersion, and can leave a molecule unbound on those structures, which acts as a false barrier to its landing, so its kinetics means little for bulky precursors.", "network": "The steps were listed by rule: the loss of each ligand, the scissions of small fragments, chosen transfers of H and of ligands, and the ways to volatile products. A step outside that list may be faster. A metal complex or silane that any of our cycles doses is taken only in the pose in which it lands, even where a step makes it on the face. Some have a form that is lower by 0.2 to about 2 eV, so such a step can be far too slow. A larger ligand breaks down only by the one or two routes that a rough search with the learned potential PET-MAD found easiest, and takes H in one order. That choice matters: for one Ru precursor, adding other cycles' carbon fragments cut the growth 7 to 600 times, and the precursor's own deposition thousands of times.", "rates": "Harmonic transition-state theory, on the adsorbates' own modes less a saddle's lowest, with those under 50 cm⁻¹ raised to that, and ideal gases with their full entropy. There's no tunnelling, and equivalent paths count once. Diffusion and a molecule's landing in its adsorbed state are assumed to have no barrier. An atom joins or leaves a solid, with no barrier, as a bare adatom. On a flat face a lone one usually lies well above the solid, so the last ligand may leave more easily at a real step or island. A metal atom can also do so with one of the face's O, as at a kink, and in a further run with one halogen. Either can give etching, which may or may not be real. Where DFT's layers of a compound film's own elements, or of Al or Zn, gather into islands, atoms also pass straight between those and the solids, which can speed etching as well as growth, though a step's values are a lone adatom's. Other atoms first have to leave theirs.", "simulation": "Our own mean-field rate equations, with 15 sites a nm² and nothing fitted to measurements, ran from the clean face for up to 100 cycles. Residues can go on building up for thousands, so even a growth that isn't marked as still changing may later fall, or stop. By-products never return, one with a metal, Si or B but no C or H leaves no faster than its vapour pressure in that functional allows (where it isn't also a reactant, and the calculated solids and 100 Pa of O2 can make it up; RPBE's is often many powers of ten above the others', and can give false etching), and the face keeps its structure. In a cycle, residues stay on top and block the face, and a solid that their chemical potentials favour is only noted. The precursor was also run by itself, on the steps that all its cycles on this face share, and once more with its metal's carbides, nitrides, oxides and phosphides free to grow and one atomic layer of the film within reach. Any carbon of its own can also become graphite, with no barrier, in a third such run, and in no other. In those three its own O, and its N except on a nitride, are crowded as its other fragments are. No other solid has a surface of its own, so the model can miss the growth of an oxide that ends a real window. The cycles ended sooner only where they repeated exactly, or were very slow to integrate. Any others are marked as still changing if their deposit varied by over 5% plus 0.005 atoms a nm² in the last 30, unless they swing. A swing's mean can depend on the time steps. Bare foreign adatoms that are under 1e-20 a site name no solid, unless the face also holds islands of them, or bare carbon chains.", "crowding": "A fragment's binding weakens as in DFT's layers of it, or of one with the same two or more atoms other than H, and steeply beyond the densest, which a small cell can make too sharp for a large ligand. Any other, and NH3, is raised by the layer's spreading pressure times its van der Waals footprint, and if it's volatile by at most its binding. Any attraction in DFT's layers is left out, unless single atoms gather into islands. A gas with a calculated vapour pressure counts as volatile above 1e-4 Pa, a sharp switch that can itself start or stop the growth. Only this cycle's own layers lend their curves, so another cycle on this face may crowd the same fragment differently. A molecule that may lie on top of the layer takes almost no room, so one that evaporates slowly can pile up past a layer. A metal complex's saddle is raised as its reactants are, and any other by the mean of its two sides. There are no hydrogen bonds between unlike species, so NH3 and H2O are hindered too much. In 5678 of our rev-vdW-DF2 calculations of a fragment or a saddle in a layer of another, made after this rule was chosen, the mean rise was 0.52 eV, and 0.80 eV by this rule, whose mean error was 0.50 eV (77% of the rises' mean size). 40% of those layers were of O, CO, Cl or F, and 75% on pure metals. A full layer can jam, since a step's products need their whole size in it, which can give a false lack of growth. Growth can be very sensitive to those sizes: making one residue 7% smaller cut one cycle's a hundredfold, and giving fragments that differ only in H their own sizes, in place of one, moved some onsets by over 200 K, in several functionals alike. The model also assumes that H crowds only H, that bare metal atoms crowd only each other, that a co-reactant's own O, N, halogen, Si, B, Al or Zn species crowd only each other (but for O beside a halide or oxide precursor), and that all the rest crowd each other. In DFT's layers those groups do crowd each other. The assumption stands in for a real layer's defects and for reactions on top of it, so the groups' amounts can add up to more than a real face holds. One further run has a single group. Where a layer was calculated in two cells, and its lone fragment binds more strongly in the wider one than in the narrower, that gain is left out, as is any smaller repulsion."}, "checks_against_measurements": ["This model missed our pass mark against published processes (70% of each outcome right, and temperatures within 50 K, better than guessing their median and 75% in order). So did an earlier version, whose cases guided its changes. It ran at its own doses, on flat faces, and is fitted to no case, but wasn't built blind to any. Growth counted, self-limited or not, at any temperature that the paper tried, unless one foreign solid stayed favoured. The figures are rev-vdW-DF2's. Its new cases are too few for a pass. Of 6 processes that grew the metal, it grew it in 3, but all of those are just old cases with one more dose. In 6 that grew an oxide or a nitride, it grew no metal, but nothing else either. For 7 precursors, its temperatures of decomposition were a mean 219 K from the published ones (42% of the absolute temperature; +162 K with its sign), or 120 K (23%; +40 K) if their carbon can become graphite, against 85 K for guessing their median. Many of the published ones are only upper bounds, and one is disputed. On the old cases, which are no test of the changes, it grew the metal in 19 of the 24 that did (RPBE in 4, and rev-vdW-DF2 in 2 if every adsorbate crowds every other), and wrongly in 3 of the 11 that didn't. It was off by 78 K (16%; +58 K) in 18 lowest reported temperatures of growth, against 47 K for guessing, and by 267 K (50%; +255 K) in 8 of decomposition, or 126 K (24%; +37 K) with graphite, against 86 K. Temperatures outside 50 to 650 °C count as those ends, and without graphite 9 of the 15 precursors didn't decompose below 650 °C. Most of the processes that grew the metal burn the ligands of Ru, Rh or Ir, and none confirms the model's growth from a chloride, or of a silicide or an aluminide.", "Against the tabulated enthalpies of 26 whole reactions of 12 precursors (halides, carbonyls and RuO₄), for each molecule of precursor, the mean absolute error was 1.57 eV (47% of the mean size) in rev-vdW-DF2, 1.59 (47%) in r²SCAN+rVV10, 1.94 (57%) in optB88-vdW and 1.76 (52%) in RPBE. Every one was too far uphill in every method, so the methods' spread doesn't show this error. VASP repeated three of them in all but RPBE, and was a further 0.05 to 0.36 eV uphill (2% to 13% of the error). In rev-vdW-DF2, 93 differences between them of over 0.3 eV (5.1 on average) were 15% off, and 95% had the right sign. So rev-vdW-DF2 missed our pass mark (0.5 eV and 15%). For 3 that burn two precursors' ligands, the mean absolute error was 5.53 eV (8.9% of the mean size) in rev-vdW-DF2, 4.46 (7.1%) in r²SCAN+rVV10, 5.67 (9.1%) in optB88-vdW and 4.88 (7.8%) in RPBE. So rev-vdW-DF2 missed our pass mark (the same).", "Against 15 barriers of small molecules on Ru, Rh, Ir and NiAl, derived from measurements (three are those of functionals that match molecular beams, one of them RPBE), the mean absolute error was 0.41 eV (46% of the mean size) in rev-vdW-DF2, 0.50 (55%) in r²SCAN+rVV10, 0.35 (39%) in optB88-vdW and 0.16 (18%) in RPBE. On average rev-vdW-DF2 put the 7 from the gas 0.56 eV (77%) too low, the 5 splittings on the surface 0.29 eV (31%) too low and the 3 recombinations 0.28 eV (22%) too high. In rev-vdW-DF2, 29 differences between them of over 0.2 eV (0.87 on average) were 58% off, and 86% had the right sign. So rev-vdW-DF2 missed our pass mark (0.2 eV and 25%, with differences under 50% off and 85% right in sign). RPBE met it. Trends between faces are barely tested. No measured case had a halogen, a precursor or a large ligand, or was on Mo or a silicide.", "Against 9 binding energies of H, O and small molecules on Ru, Rh and Ir, derived from measurements, the mean absolute error was 0.33 eV (29% of the mean size) in rev-vdW-DF2, 0.49 (43%) in r²SCAN+rVV10, 0.33 (29%) in optB88-vdW and 0.29 (25%) in RPBE. In rev-vdW-DF2, all of them were too strong. RPBE's error is mostly that of NH₃ and two alkanes, which it binds too weakly or not at all. In rev-vdW-DF2, 7 differences between them of over 0.2 eV (0.61 on average) were 25% off, and 100% had the right sign. So rev-vdW-DF2 missed our pass mark (0.2 eV and 25%, with differences under 50% off and 85% right in sign). Trends between faces are barely tested. No measured case had a halogen, a precursor or a large ligand, or was on Mo or a compound."], "this_network": {"fragments": 104, "steps": {"with a saddle": 134, "with no saddle on their lowest proposed path": 3, "with an estimated top": 3}, "layers": 12}, "how_steps_are_given": "Each functional's list is the reaction energy and the barrier (electronic, in eV), and log10 of the rate constant per second at 200, 300 and 400 °C. All are for the bare face, and count from reactants that lie apart, so crowding changes them. A rate is the constant times each reactant's coverage, and a landing's is for one site at its dose's pressure. The bonds and the prefactor are rev-vdW-DF2's, and the prefactor goes with the electronic barrier at 300 °C. The lists of fastest steps rank only scissions, chosen transfers and desorption, and not additions or most other reverse steps, which may be faster.", "cycle": {"simulation": "rev-vdW-DF2's at 400 °C", "outcome": "no growth of Ru, with solid C favoured", "route": "A closed route for one unit of film, which doesn't run at any useful rate. It's pieced together from the commonest steps in any of that simulation's cycles, with a preference for taking up a co-reactant and for ordinary by-products.", "net": {"reaction": "Ru(EtCp)(dmpd)(g) + 4 CH3CH2OH(g) → Ru(s) + 4 CH3CHO(g) + 7 C2H4(g)", "electronic energy, and free energy at 200, 300 and 400 °C with each gas at 1 bar, in eV": {"rev-vdW-DF2": [5.88, 0.17, -0.86, -1.88], "r²SCAN+rVV10": [6.64, 0.93, -0.1, -1.12], "optB88-vdW": [5.48, -0.23, -1.26, -2.28], "RPBE": [3.93, -1.78, -2.81, -3.83]}, "agreement": "The functionals agree on the sign at 300 °C, where they differ by up to 2.71 eV, or 216% of its mean size.", "by_other_methods": {"about": "Enthalpy at 298 K, partly from measurement. The gases and the solid's free atoms are in each method, in Gaussians, with rev-vdW-DF2's vibrations. The atoms condense by their elements' measured enthalpies of sublimation (CRC Handbook, 2000), and a compound forms from its elements in rev-vdW-DF2. It has no spin–orbit coupling, whose lowering of a heavy atom would put deposition further downhill. No rate or simulation uses it. Against the tabulated enthalpies of 12 reductions of gaseous halides and oxides by H₂, the mean absolute error was 0.46 eV (20% of the mean size) in ωB97M-V, 0.55 (23%) in ωB97M(2) and 0.35 (15%) in CCSD(T). So ωB97M-V missed our pass mark (0.5 eV and 15%). On the 26 reactions by which the slabs' methods were checked, the mean absolute error was 0.72 eV (21% of the mean size) in ωB97M-V, 0.85 (25%) in ωB97M(2) and 0.32 (9.4%) in CCSD(T). On the 3 that burn ligands, the mean absolute error was 1.68 eV (2.7% of the mean size) in ωB97M-V, 1.68 (2.7%) in ωB97M(2) and 0.32 (2.1%) in CCSD(T) (on the 1 that gave a value). No scored case had Rh or Ir.", "enthalpy_at_25_°C_eV": {"CCSD(T)": 5.4, "ωB97M-V": 5.09, "ωB97M(2)": 5.97}}}, "doses": [{"dose": "Ru(EtCp)(dmpd)", "sum": "Ru(EtCp)(dmpd)(g) + 8 CCHCHCCHC* + 8 CCHCHC* → Ru(s) + 8 CCHCHC(C)CHC* + 7 C2H4(g) + 8 CCHC*", "steps": [{"step": "Ru(EtCp)(dmpd)(g) → Ru(EtCp)(dmpd)*", "rev-vdW-DF2": [-1.49, 0.0, 3.7, 3.6, 3.6], "r²SCAN+rVV10": [-1.93, 0.0, 3.7, 3.6, 3.6], "optB88-vdW": [-1.49, 0.0, 3.7, 3.6, 3.6], "RPBE": [0.62, 0.62, -7.1, -5.9, -5.0]}, {"step": "Ru(EtCp)(dmpd)* → Ru(CH3C(CH)CHC(CH2)CH3)(EtCp)* + H*", "rev-vdW-DF2": [-2.95, 0.38, 10.8, 11.2, 11.5], "r²SCAN+rVV10": [-3.11, 0.36, 11.1, 11.4, 11.6], "optB88-vdW": [-2.75, 0.55, 9.0, 9.7, 10.2], "RPBE": [-1.98, 1.07, 3.5, 5.1, 6.3], "bonds_at_the_saddle": "C–H 1.45 Å", "log10_prefactor": 14.5}, {"step": "Ru(CH3C(CH)CHC(CH2)CH3)(EtCp)* → Ru(EtCp)* + CH3C(CH)CHC(CH2)CH3*", "rev-vdW-DF2": [-0.31, 0.37, 9.3, 9.9, 10.4], "r²SCAN+rVV10": [-0.4, 0.34, 9.7, 10.2, 10.6], "optB88-vdW": [-0.29, 0.43, 8.7, 9.4, 9.9], "RPBE": [-0.49, 0.33, 9.8, 10.3, 10.7], "bonds_at_the_saddle": "Ru–C 2.72 Å", "log10_prefactor": 13.2}, {"step": "Ru(EtCp)* → Ru(cyclo[C(CHCH3)CHCHCHCH])* + H*", "rev-vdW-DF2": [-0.16, 0.72, 6.3, 7.3, 8.1], "r²SCAN+rVV10": [-0.23, 0.71, 6.4, 7.4, 8.2], "optB88-vdW": [0.09, 0.83, 5.1, 6.3, 7.2], "RPBE": [0.87, 1.09, 2.3, 4.0, 5.3], "bonds_at_the_saddle": "C–H 1.62 Å", "log10_prefactor": 13.6}, {"step": "Ru(cyclo[C(CHCH3)CHCHCHCH])* → Ru* + cyclo[C(CHCH3)CHCHCHCH]*", "rev-vdW-DF2": [-0.47, 0.45, 7.8, 8.7, 9.4], "r²SCAN+rVV10": [-0.49, 0.44, 8.0, 8.9, 9.5], "optB88-vdW": [-0.51, 0.43, 8.1, 8.9, 9.6], "RPBE": [-0.56, 0.45, 7.9, 8.8, 9.4], "bonds_at_the_saddle": "Ru–C 2.54 Å", "log10_prefactor": 12.7}, {"step": "CH3C(CH)CHC(CH2)CH3* → CH3C(C)CHC(CH2)CH3* + H*", "rev-vdW-DF2": [-0.42, 0.18, 12.1, 12.3, 12.5], "r²SCAN+rVV10": [-0.47, 0.18, 12.1, 12.4, 12.5], "optB88-vdW": [-0.4, 0.21, 11.8, 12.1, 12.3], "RPBE": [-0.41, 0.2, 11.9, 12.2, 12.4], "bonds_at_the_saddle": "C–H 1.56 Å", "log10_prefactor": 13.9}, {"step": "CH3C(C)CHC(CH2)CH3* → CH3C(C)CHC(CH)CH3* + H*", "rev-vdW-DF2": [-0.51, 0.31, 10.9, 11.3, 11.6], "r²SCAN+rVV10": [-0.6, 0.26, 11.5, 11.8, 12.0], "optB88-vdW": [-0.42, 0.4, 10.0, 10.6, 11.0], "RPBE": [-0.48, 0.34, 10.6, 11.1, 11.4], "bonds_at_the_saddle": "C–H 1.48 Å", "log10_prefactor": 14.0}, {"step": "CH3C(C)CHC(CH)CH3* → CH3C(C)CHC(C)CH3* + H*", "rev-vdW-DF2": [-0.4, 0.16, 12.3, 12.5, 12.6], "r²SCAN+rVV10": [-0.44, 0.16, 12.4, 12.6, 12.7], "optB88-vdW": [-0.39, 0.19, 12.1, 12.3, 12.5], "RPBE": [-0.4, 0.17, 12.2, 12.4, 12.6], "bonds_at_the_saddle": "C–H 1.56 Å", "log10_prefactor": 13.9}, {"step": "cyclo[C(CHCH3)CHCHCHCH]* → cyclo[C(CHCH2)CHCHCHCH]* + H*", "rev-vdW-DF2": [-0.41, 0.56, 8.0, 8.8, 9.4], "r²SCAN+rVV10": [-0.52, 0.54, 8.2, 9.0, 9.6], "optB88-vdW": [-0.26, 0.66, 6.9, 7.9, 8.7], "RPBE": [-0.18, 0.69, 6.5, 7.6, 8.4], "bonds_at_the_saddle": "C–H 1.38 Å", "log10_prefactor": 13.7}, {"step": "cyclo[C(CHCH2)CHCHCHCH]* → cyclo[C(CHCH)CHCHCHCH]* + H*", "rev-vdW-DF2": [-0.18, 0.42, 9.8, 10.3, 10.7], "r²SCAN+rVV10": [-0.22, 0.42, 9.8, 10.4, 10.8], "optB88-vdW": [-0.1, 0.49, 9.0, 9.7, 10.2], "RPBE": [-0.09, 0.5, 8.9, 9.6, 10.1], "bonds_at_the_saddle": "C–H 1.59 Å", "log10_prefactor": 14.0}, {"step": "CH3C(C)CHC(C)CH3* → CH3C(C)CH* + CH3CC*", "rev-vdW-DF2": [0.49, 1.47, -1.6, 1.1, 2.9], "r²SCAN+rVV10": [0.43, 1.51, -2.0, 0.7, 2.6], "optB88-vdW": [0.57, 1.55, -2.4, 0.4, 2.4], "RPBE": [0.4, 1.47, -1.5, 1.1, 2.9], "bonds_at_the_saddle": "C–C 2.09 Å", "log10_prefactor": 14.0}, {"step": "cyclo[C(CHCH)CHCHCHCH]* → cyclo[C(CHC)CHCHCHCH]* + H*", "rev-vdW-DF2": [-0.24, 0.36, 10.5, 11.0, 11.4], "r²SCAN+rVV10": [-0.29, 0.35, 10.5, 11.0, 11.4], "optB88-vdW": [-0.18, 0.4, 10.0, 10.6, 11.0], "RPBE": [-0.21, 0.38, 10.2, 10.8, 11.2], "bonds_at_the_saddle": "C–H 1.61 Å", "log10_prefactor": 14.1}, {"step": "cyclo[C(CHC)CHCHCHCH]* → CHCHCHC(CH)CHC*", "rev-vdW-DF2": [0.29, 0.95, 3.1, 4.8, 6.0], "r²SCAN+rVV10": [0.22, 1.0, 2.5, 4.3, 5.5], "optB88-vdW": [0.44, 1.01, 2.5, 4.2, 5.5], "RPBE": [0.43, 1.0, 2.5, 4.3, 5.5], "bonds_at_the_saddle": "C–C 1.99 Å", "log10_prefactor": 13.1}, {"step": "CHCHCHC(CH)CHC* → CCHCHC(CH)CHC* + H*", "rev-vdW-DF2": [-0.34, 0.25, 11.5, 11.8, 12.1], "r²SCAN+rVV10": [-0.38, 0.25, 11.5, 11.8, 12.1], "optB88-vdW": [-0.31, 0.27, 11.2, 11.6, 11.9], "RPBE": [-0.33, 0.25, 11.4, 11.8, 12.0], "bonds_at_the_saddle": "C–H 1.60 Å", "log10_prefactor": 14.0}, {"step": "CCHCHC(CH)CHC* → CCHCHC(C)CHC* + H*", "rev-vdW-DF2": [-0.23, 0.34, 10.6, 11.2, 11.6], "r²SCAN+rVV10": [-0.27, 0.39, 10.1, 10.7, 11.2], "optB88-vdW": [-0.18, 0.29, 11.2, 11.6, 12.0], "RPBE": [-0.19, 0.18, 12.4, 12.6, 12.8], "bonds_at_the_saddle": "C–H 1.61 Å", "log10_prefactor": 14.2}, {"step": "CCHCHCCHC* → CCHCHC* + CHC*", "rev-vdW-DF2": [-0.03, 1.11, 2.3, 4.3, 5.7], "r²SCAN+rVV10": [-0.11, 1.12, 2.2, 4.2, 5.6], "optB88-vdW": [0.01, 1.16, 1.7, 3.8, 5.3], "RPBE": [-0.05, 1.13, 2.1, 4.1, 5.6], "bonds_at_the_saddle": "C–C 1.89 Å", "log10_prefactor": 14.0}, {"step": "CH3C(C)CH* → CH3C(C)C* + H*", "rev-vdW-DF2": [0.07, 0.63, 7.6, 8.6, 9.3], "r²SCAN+rVV10": [0.05, 0.65, 7.5, 8.5, 9.2], "optB88-vdW": [0.16, 0.71, 6.8, 7.9, 8.7], "RPBE": [0.14, 0.7, 6.9, 8.0, 8.7], "bonds_at_the_saddle": "C–H 1.66 Å", "log10_prefactor": 14.2}, {"step": "CH3C(C)C* → CH3CC* + C*", "rev-vdW-DF2": [-0.26, 0.82, 5.0, 6.5, 7.6], "r²SCAN+rVV10": [-0.4, 0.82, 5.1, 6.6, 7.6], "optB88-vdW": [-0.23, 0.82, 5.0, 6.5, 7.6], "RPBE": [-0.21, 0.84, 4.9, 6.4, 7.5], "bonds_at_the_saddle": "C–C 2.05 Å", "log10_prefactor": 13.8}, {"step": "CCHCHC* → CHCHC* + C*", "times": "9", "rev-vdW-DF2": [0.28, 1.3, -0.4, 1.9, 3.6], "r²SCAN+rVV10": [0.14, 1.3, -0.4, 2.0, 3.6], "optB88-vdW": [0.3, 1.33, -0.7, 1.7, 3.4], "RPBE": [0.34, 1.35, -1.0, 1.5, 3.2], "bonds_at_the_saddle": "C–C 2.00 Å", "log10_prefactor": 13.4}, {"step": "CHCHC* → CCHC* + H*", "times": "9", "rev-vdW-DF2": [0.09, 0.65, 7.6, 8.6, 9.3], "r²SCAN+rVV10": [0.06, 0.66, 7.5, 8.5, 9.2], "optB88-vdW": [0.17, 0.73, 6.7, 7.9, 8.7], "RPBE": [0.14, 0.7, 7.0, 8.1, 8.9], "bonds_at_the_saddle": "C–H 1.67 Å", "log10_prefactor": 14.3}, {"step": "CH3CC* → CH3C* + C*", "times": "2", "rev-vdW-DF2": [-0.33, 0.95, 3.1, 4.8, 6.0], "r²SCAN+rVV10": [-0.43, 0.98, 2.9, 4.6, 5.9], "optB88-vdW": [-0.35, 0.95, 3.2, 4.9, 6.1], "RPBE": [-0.28, 0.96, 3.0, 4.7, 5.9], "bonds_at_the_saddle": "C–C 2.07 Å", "log10_prefactor": 13.2}, {"step": "CCHC* → CHC* + C*", "rev-vdW-DF2": [-0.33, 0.91, 4.3, 5.9, 7.1], "r²SCAN+rVV10": [-0.47, 0.86, 4.7, 6.3, 7.4], "optB88-vdW": [-0.3, 0.95, 3.9, 5.6, 6.8], "RPBE": [-0.27, 0.96, 3.7, 5.5, 6.7], "bonds_at_the_saddle": "C–C 1.90 Å", "log10_prefactor": 13.9}, {"step": "CCHCHCCHC* + C* → CCHCHC(C)CHC*", "times": "7", "rev-vdW-DF2": [0.17, 1.16, 0.6, 2.7, 4.3], "r²SCAN+rVV10": [0.28, 1.32, -1.2, 1.3, 3.0], "optB88-vdW": [0.17, 1.07, 1.5, 3.5, 4.9], "RPBE": [0.19, 1.01, 2.1, 4.0, 5.3], "bonds_at_the_saddle": "C–C 2.16 Å", "log10_prefactor": 12.9}, {"step": "CH3C* → CH2C* + H*", "times": "2", "rev-vdW-DF2": [-0.1, 0.47, 8.3, 8.9, 9.4], "r²SCAN+rVV10": [-0.18, 0.42, 8.8, 9.3, 9.8], "optB88-vdW": [-0.01, 0.56, 7.3, 8.1, 8.7], "RPBE": [0.08, 0.64, 6.5, 7.5, 8.2], "bonds_at_the_saddle": "C–H 1.61 Å", "log10_prefactor": 13.1}, {"step": "C* + H* → CH*", "times": "3", "rev-vdW-DF2": [-0.05, 0.79, 4.9, 6.4, 7.5], "r²SCAN+rVV10": [0.04, 0.86, 4.2, 5.8, 7.0], "optB88-vdW": [-0.11, 0.79, 5.0, 6.4, 7.5], "RPBE": [-0.12, 0.78, 5.1, 6.6, 7.6], "bonds_at_the_saddle": "C–H 1.62 Å", "log10_prefactor": 13.4}, {"step": "CH* + C* → CHC*", "times": "3", "rev-vdW-DF2": [0.3, 1.35, -1.4, 1.1, 2.9], "r²SCAN+rVV10": [0.41, 1.48, -2.8, 0.0, 1.9], "optB88-vdW": [0.32, 1.36, -1.5, 1.1, 2.8], "RPBE": [0.26, 1.31, -0.9, 1.5, 3.2], "bonds_at_the_saddle": "C–C 2.12 Å", "log10_prefactor": 13.0}, {"step": "CHC* + H* → CH2C*", "times": "5", "rev-vdW-DF2": [0.1, 0.9, 3.8, 5.4, 6.6], "r²SCAN+rVV10": [0.18, 0.94, 3.3, 5.1, 6.3], "optB88-vdW": [-0.03, 0.91, 3.7, 5.4, 6.6], "RPBE": [-0.05, 0.89, 3.9, 5.6, 6.8], "bonds_at_the_saddle": "C–H 1.48 Å", "log10_prefactor": 13.4}, {"step": "CH2C* + H* → CH2CH*", "times": "7", "rev-vdW-DF2": [0.52, 0.62, 6.5, 7.7, 8.5], "r²SCAN+rVV10": [0.57, 0.66, 6.1, 7.3, 8.2], "optB88-vdW": [0.5, 0.62, 6.5, 7.7, 8.5], "RPBE": [0.49, 0.6, 6.7, 7.8, 8.6], "bonds_at_the_saddle": "C–H 1.52 Å", "log10_prefactor": 13.1}, {"step": "CH2CH* + H* → C2H4*", "times": "7", "rev-vdW-DF2": [0.31, 0.59, 6.7, 7.9, 8.7], "r²SCAN+rVV10": [0.35, 0.62, 6.4, 7.6, 8.4], "optB88-vdW": [0.27, 0.59, 6.7, 7.9, 8.7], "RPBE": [0.28, 0.58, 6.8, 8.0, 8.7], "bonds_at_the_saddle": "C–H 1.57 Å", "log10_prefactor": 13.1}, {"step": "C2H4* → C2H4(g)", "times": "7", "rev-vdW-DF2": [1.45, 1.45, 1.4, 4.1, 6.0], "r²SCAN+rVV10": [1.72, 1.72, -1.5, 1.7, 3.9], "optB88-vdW": [1.28, 1.28, 3.3, 5.6, 7.3], "RPBE": [0.53, 0.53, 11.2, 12.2, 12.9], "log10_prefactor": 16.9}, {"step": "Ru* → Ru(s)", "reaction_energy_eV": {"rev-vdW-DF2": -1.34, "r²SCAN+rVV10": -1.37, "optB88-vdW": -1.26, "RPBE": -1.24}}]}, {"dose": "CH3CH2OH", "sum": "8 CCHCHC(C)CHC* + 4 CH3CH2OH(g) + 8 CCHC* → 8 CCHCHCCHC* + 4 CH3CHO(g) + 8 CCHCHC*", "steps": [{"step": "CCHCHC(C)CHC* → CCHCHCCHC* + C*", "times": "8", "rev-vdW-DF2": [-0.17, 0.99, 3.0, 4.8, 6.1], "r²SCAN+rVV10": [-0.28, 1.05, 2.4, 4.3, 5.7], "optB88-vdW": [-0.17, 0.9, 4.0, 5.6, 6.8], "RPBE": [-0.19, 0.83, 4.7, 6.3, 7.3], "bonds_at_the_saddle": "C–C 2.16 Å", "log10_prefactor": 13.5}, {"step": "CH3CH2OH(g) → CH3CH2OH*", "times": "4", "rev-vdW-DF2": [-0.83, 0.0, 5.1, 5.0, 5.0], "r²SCAN+rVV10": [-1.02, 0.0, 5.1, 5.0, 5.0], "optB88-vdW": [-0.88, 0.0, 5.1, 5.0, 5.0], "RPBE": [-0.03, 0.0, 1.5, 1.7, 1.8]}, {"step": "CH3CH2OH* → CH3CH2O* + H*", "times": "4", "rev-vdW-DF2": [-0.75, 0.72, 7.4, 8.4, 9.0], "r²SCAN+rVV10": [-0.83, 0.77, 6.9, 7.9, 8.6], "optB88-vdW": [-0.7, 0.77, 6.9, 7.9, 8.6], "RPBE": [-0.54, 0.85, 6.0, 7.1, 8.0], "bonds_at_the_saddle": "O–H 1.43 Å", "log10_prefactor": 14.7}, {"step": "CH3CH2O* → CH3CHO* + H*", "times": "4", "rev-vdW-DF2": [0.01, 0.74, 6.4, 7.6, 8.3], "r²SCAN+rVV10": [-0.02, 0.75, 6.2, 7.4, 8.2], "optB88-vdW": [0.1, 0.82, 5.5, 6.8, 7.7], "RPBE": [0.2, 0.87, 5.0, 6.4, 7.3], "bonds_at_the_saddle": "C–H 1.56 Å", "log10_prefactor": 14.0}, {"step": "CH3CHO* → CH3CHO(g)", "times": "4", "rev-vdW-DF2": [1.22, 1.22, 5.4, 7.5, 9.0], "r²SCAN+rVV10": [1.44, 1.44, 3.1, 5.6, 7.4], "optB88-vdW": [1.21, 1.21, 5.5, 7.6, 9.1], "RPBE": [0.2, 0.2, 13.0, 13.1, 13.1], "log10_prefactor": 18.3}, {"step": "CCHC* + H* → CHCHC*", "times": "8", "rev-vdW-DF2": [-0.09, 0.56, 7.3, 8.3, 9.1], "r²SCAN+rVV10": [-0.06, 0.6, 6.9, 8.0, 8.8], "optB88-vdW": [-0.17, 0.56, 7.3, 8.4, 9.1], "RPBE": [-0.14, 0.56, 7.3, 8.4, 9.1], "bonds_at_the_saddle": "C–H 1.67 Å", "log10_prefactor": 13.3}, {"step": "CHCHC* + C* → CCHCHC*", "times": "8", "rev-vdW-DF2": [-0.28, 1.02, 2.0, 3.9, 5.3], "r²SCAN+rVV10": [-0.14, 1.16, 0.5, 2.7, 4.2], "optB88-vdW": [-0.3, 1.04, 1.8, 3.8, 5.1], "RPBE": [-0.34, 1.01, 2.1, 4.0, 5.4], "bonds_at_the_saddle": "C–C 2.00 Å", "log10_prefactor": 12.9}]}]}, "competing_reactions": {"fastest_steps_of_each_reactant_and_ligand": {"Ru(EtCp)(dmpd)*": [{"step": "Ru(EtCp)(dmpd)* → Ru(CH3C(CH)CHC(CH2)CH3)(EtCp)* + H*", "values": "as above"}, {"step": "Ru(EtCp)(dmpd)* → Ru(cyclo[C(CHCH3)CHCHCHCH])(dmpd)* + H*", "rev-vdW-DF2": [-2.78, 0.31, 10.2, 10.6, 10.9], "r²SCAN+rVV10": [-3.01, 0.33, 9.9, 10.4, 10.7], "optB88-vdW": [-2.47, 0.43, 8.9, 9.5, 10.0], "RPBE": [-1.11, 0.55, 7.6, 8.4, 9.1], "bonds_at_the_saddle": "C–H 1.43 Å", "log10_prefactor": 13.3}, {"step": "Ru(EtCp)(dmpd)* → Ru(EtCp)* + dmpd*", "note": "Its top isn't a converged saddle, but is held where a learned potential's was.", "rev-vdW-DF2": [-2.82, 0.77, 5.0, 6.3, 7.2], "r²SCAN+rVV10": [-3.05, 0.83, 4.3, 5.8, 6.8], "optB88-vdW": [-2.63, 0.8, 4.6, 6.0, 7.0], "RPBE": [-2.04, 0.89, 3.7, 5.3, 6.3], "log10_prefactor": 13.1}, {"step": "Ru(EtCp)(dmpd)* → Ru(EtCp)(dmpd)(g)", "rev-vdW-DF2": [1.49, 1.49, 1.3, 4.0, 6.0], "r²SCAN+rVV10": [1.93, 1.93, -3.4, 0.2, 2.7], "optB88-vdW": [1.49, 1.49, 1.3, 4.0, 6.0], "RPBE": [-0.62, 0.0, 13.0, 13.1, 13.1], "log10_prefactor": 17.2}], "CH3CH2OH*": [{"step": "CH3CH2OH* → CH3CH2OH(g)", "rev-vdW-DF2": [0.83, 0.83, 8.0, 9.4, 10.3], "r²SCAN+rVV10": [1.02, 1.02, 6.0, 7.8, 9.0], "optB88-vdW": [0.88, 0.88, 7.5, 9.0, 10.0], "RPBE": [0.03, 0.03, 13.0, 13.1, 13.1], "log10_prefactor": 16.7}, {"step": "CH3CH2OH* → CH3CH2O* + H*", "values": "as above"}, {"step": "CH3CH2OH* → CH2CH2OH* + H*", "rev-vdW-DF2": [-0.26, 0.59, 7.1, 7.9, 8.5], "r²SCAN+rVV10": [-0.38, 0.56, 7.4, 8.2, 8.7], "optB88-vdW": [-0.11, 0.7, 5.9, 6.9, 7.7], "RPBE": [0.13, 0.87, 4.1, 5.5, 6.4], "bonds_at_the_saddle": "C–H 1.52 Å", "log10_prefactor": 13.1}], "dmpd*": [{"step": "dmpd* → CH3C(CH)CHC(CH2)CH3* + H*", "rev-vdW-DF2": [-0.44, 0.32, 10.8, 11.2, 11.5], "r²SCAN+rVV10": [-0.46, 0.3, 11.1, 11.5, 11.7], "optB88-vdW": [-0.41, 0.39, 10.1, 10.6, 11.0], "RPBE": [-0.43, 0.35, 10.5, 11.0, 11.3], "bonds_at_the_saddle": "C–H 1.56 Å", "log10_prefactor": 14.1}], "(EtCp)*": [{"step": "(EtCp)* → cyclo[C(CHCH3)CHCHCHCH]* + H*", "rev-vdW-DF2": [-0.63, 0.17, 12.1, 12.3, 12.4], "r²SCAN+rVV10": [-0.68, 0.17, 12.1, 12.2, 12.4], "optB88-vdW": [-0.57, 0.24, 11.4, 11.7, 11.9], "RPBE": [-0.48, 0.24, 11.3, 11.6, 11.8], "bonds_at_the_saddle": "C–H 1.46 Å", "log10_prefactor": 13.7}]}, "the_precursor_alone": {"about": "One dose and purge of the precursor on the clean face at 400 °C, in rev-vdW-DF2's simulation.", "gases_given_off_less_taken_up_per_nm2": {"H2(g)": 9.0, "Ru(EtCp)(dmpd)(g)": -1.3}, "left_on_each_nm2": {"CCHCHC*": 2.2, "CCHCHC(C)CHC*": 1.1, "CCHC*": 0.38, "CCHCHCCHC*": 0.095}, "one_of_its_routes": "Ru(EtCp)(dmpd)(g) → Ru(s) + CCHCHC(C)CHC* + CCHCHC* + CCHC* + 7 H2(g)", "steps": [{"step": "Ru(EtCp)(dmpd)(g) → Ru(EtCp)(dmpd)*", "values": "as above"}, {"step": "Ru(EtCp)(dmpd)* → Ru(CH3C(CH)CHC(CH2)CH3)(EtCp)* + H*", "values": "as above"}, {"step": "Ru(CH3C(CH)CHC(CH2)CH3)(EtCp)* → Ru(EtCp)* + CH3C(CH)CHC(CH2)CH3*", "values": "as above"}, {"step": "Ru(EtCp)* → Ru(cyclo[C(CHCH3)CHCHCHCH])* + H*", "values": "as above"}, {"step": "Ru(cyclo[C(CHCH3)CHCHCHCH])* → Ru* + cyclo[C(CHCH3)CHCHCHCH]*", "values": "as above"}, {"step": "CH3C(CH)CHC(CH2)CH3* → CH3C(C)CHC(CH2)CH3* + H*", "values": "as above"}, {"step": "CH3C(C)CHC(CH2)CH3* → CH3C(C)CHC(CH)CH3* + H*", "values": "as above"}, {"step": "CH3C(C)CHC(CH)CH3* → CH3C(C)CHC(C)CH3* + H*", "values": "as above"}, {"step": "cyclo[C(CHCH3)CHCHCHCH]* → cyclo[C(CHCH2)CHCHCHCH]* + H*", "values": "as above"}, {"step": "cyclo[C(CHCH2)CHCHCHCH]* → cyclo[C(CHCH)CHCHCHCH]* + H*", "values": "as above"}, {"step": "CH3C(C)CHC(C)CH3* → CH3C(C)CH* + CH3CC*", "values": "as above"}, {"step": "cyclo[C(CHCH)CHCHCHCH]* → cyclo[C(CHC)CHCHCHCH]* + H*", "values": "as above"}, {"step": "cyclo[C(CHC)CHCHCHCH]* → CHCHCHC(CH)CHC*", "values": "as above"}, {"step": "CHCHCHC(CH)CHC* → CCHCHC(CH)CHC* + H*", "values": "as above"}, {"step": "CCHCHC(CH)CHC* → CCHCHC(C)CHC* + H*", "values": "as above"}, {"step": "CH3C(C)CH* → CH3C(C)C* + H*", "values": "as above"}, {"step": "CH3C(C)C* → CH3CC* + C*", "values": "as above"}, {"step": "CH3CC* → CH3C* + C*", "times": "2", "values": "as above"}, {"step": "CH3C* → CH2C* + H*", "times": "2", "values": "as above"}, {"step": "CH2C* → CHC* + H*", "times": "2", "rev-vdW-DF2": [-0.1, 0.81, 6.2, 7.5, 8.4], "r²SCAN+rVV10": [-0.18, 0.77, 6.6, 7.8, 8.7], "optB88-vdW": [0.03, 0.94, 4.8, 6.3, 7.4], "RPBE": [0.05, 0.93, 4.9, 6.4, 7.4], "bonds_at_the_saddle": "C–H 1.48 Å", "log10_prefactor": 14.6}, {"step": "CHC* + C* → CCHC*", "times": "2", "rev-vdW-DF2": [0.33, 1.23, 0.0, 2.3, 3.9], "r²SCAN+rVV10": [0.47, 1.34, -1.1, 1.4, 3.1], "optB88-vdW": [0.3, 1.25, -0.1, 2.2, 3.8], "RPBE": [0.27, 1.23, 0.1, 2.3, 3.9], "bonds_at_the_saddle": "C–C 1.90 Å", "log10_prefactor": 13.1}, {"step": "CCHC* + H* → CHCHC*", "values": "as above"}, {"step": "CHCHC* + C* → CCHCHC*", "values": "as above"}, {"step": "2 H* → H2*, with no saddle by assumption", "times": "7", "note": "Many starts of H2* fell apart as they relaxed on the learned potential PET-MAD, so the simulation lets it split and rejoin with no saddle, beside any path that has one. DFT didn't test that.", "reaction_energy_eV": {"rev-vdW-DF2": 0.71, "r²SCAN+rVV10": 0.77, "optB88-vdW": 0.67, "RPBE": 0.66}}, {"step": "H2* → H2(g)", "times": "7", "rev-vdW-DF2": [0.52, 0.52, 9.1, 9.9, 10.5], "r²SCAN+rVV10": [0.69, 0.69, 7.3, 8.5, 9.3], "optB88-vdW": [0.44, 0.44, 9.9, 10.6, 11.1], "RPBE": [0.28, 0.28, 11.6, 12.0, 12.3], "log10_prefactor": 14.5}, {"step": "Ru* → Ru(s)", "values": "as above"}]}, "by_thermodynamics": {"about": "Each reactant's most favourable overall reaction by itself or with the film, whatever its rate, among the calculated solids and this network's gases, by rev-vdW-DF2's free energy at 300 °C.", "Ru(EtCp)(dmpd)": {"reaction": "Ru(EtCp)(dmpd)(g) → Ru(s) + 9 C(s) + 5 CH4(g)", "electronic energy, and free energy at 200, 300 and 400 °C with each gas at 1 bar, in eV": {"rev-vdW-DF2": [-5.27, -7.92, -8.41, -8.88], "r²SCAN+rVV10": [-5.35, -8.01, -8.5, -8.97], "optB88-vdW": [-5.42, -8.07, -8.56, -9.03], "RPBE": [-4.61, -7.27, -7.76, -8.23]}, "agreement": "The functionals agree on the sign at 300 °C, where they differ by up to 0.80 eV, or 10% of its mean size."}, "CH3CH2OH": {"reaction": "CH3CH2OH(g) → 1/2 CO2(g) + 3/2 CH4(g)", "electronic energy, and free energy at 200, 300 and 400 °C with each gas at 1 bar, in eV": {"rev-vdW-DF2": [-0.68, -1.36, -1.48, -1.6], "r²SCAN+rVV10": [-0.68, -1.36, -1.48, -1.6], "optB88-vdW": [-0.71, -1.4, -1.52, -1.63], "RPBE": [-0.92, -1.61, -1.72, -1.84]}, "agreement": "The functionals agree on the sign at 300 °C, where they differ by up to 0.24 eV, or 15% of its mean size."}}, "decomposition_in_the_gas": {"method": "Single points in Gaussian bases in our DFT code, on PBE0-D3(BJ) structures, for the single steps that a search with the learned potential OrbMol-v2 found likeliest. Saddles have transition-state theory's rates, and bonds that break without one a ceiling, from rejoining at every collision. The rates are for 10 Pa of the vapour in 100 Pa of N2, and are forward ones alone, so less is lost where the products rejoin. Surfaces, chains and routes of several steps aren't counted, and can be far faster. Against 5 measured rates of silanes' and aluminium alkyls' eliminations at high pressure, the rates were off by a mean factor of 18.1 in ωB97M-V, 19.8 in PBE0-D3(BJ) and 86.0 in r²SCAN-D4. As free-energy barriers, in ωB97M-V, 8 differences between them of over 0.2 eV (0.68 on average) were 29% off, and 100% had the right sign. So ωB97M-V missed our pass mark (tenfold, with differences under 50% off and 85% right in sign). No transition metal's rate was checked, nor the slowing at low pressure. These rates aren't in the simulation.", "Ru(EtCp)(dmpd)": {"fastest_at_400_°C": "Ru(EtCp)(dmpd) → Ru(cyclo[C(CH2)CHCHCHCH])(dmpd) + CH3", "log10 of a ceiling on the calculated channels' forward rate per second at 200, 300 and 400 °C": {"ωB97M-V": [-18.6, -11.9, -7.2], "PBE0-D3(BJ)": [-16.9, -10.5, -6.0], "r²SCAN-D4": [-13.4, -7.6, -3.6], "ωB97M(2)": [-18.8, -12.1, -7.4]}}, "CH3CH2OH": {"fastest_at_400_°C": "CH3CH2OH → C2H4 + H2O", "log10 of the calculated channels' forward rate per second at 200, 300 and 400 °C": {"ωB97M-V": [-16.4, -11.2, -7.5], "PBE0-D3(BJ)": [-16.1, -10.9, -7.2], "r²SCAN-D4": [-14.7, -9.7, -6.2], "ωB97M(2)": [-16.9, -11.6, -7.8], "CCSD(T)": [-17.1, -11.8, -7.9]}}}}, "simulated_growth": {"about": "Simulated every 25 °C. Growth is the metal's atoms a nm² in the last cycle, and counts from 0.15. It's unlimited, as in chemical vapour deposition, if it's over 30 or if a dose of the precursor by itself still deposits over a quarter as much after 200 to 1,900 s of it, on the shared steps, which lack any traps or routes that this cycle's add. That deposit may then still be changing, by tenfold or more. What one reactant deposits otherwise is named at about that share, and etching is a net loss of the metal. Such rates assume an endless supply of gas. Self-limited growth needn't be saturated, since the cycle may clear the residues that stop a reactant by itself. A window is where growth is self-limited, the metal's share of the deposit is within 9 at.% of the film's, the precursor doesn't go on depositing with its residues, and no foreign solid is named. One is named only if it's favoured at the end of every dose (in unlimited growth, of the precursor's), among the elements and the incomplete set of compounds, nearly all binary, that were calculated. The face also has to hold over one atom a nm² of each of its foreign elements, even if only in whole ligands, so a solid may be favoured within a window too. Of several, the one that gains most for each of its atoms is named, though another may be more stable. All four functionals put every checked deposition from a halide, a carbonyl or RuO4 too far uphill, by about half of its enthalpy's mean size, so a lack of growth, or etching, may be false even where they agree.", "doubt": "The precursor's carbon has no sink in the model's main runs, so any that stays shuts the face, and limits the growth by assumption. A lack of deposition by the precursor alone, or a window's upper end, is therefore no sign that it's stable. In the other limit, if its carbon can also become graphite with no barrier, which may be too easy, the precursor alone first goes on depositing at 250 °C in rev-vdW-DF2. Only bare C atoms and chains become graphite, so any other fragments can jam the face, and delay that by over 100 K.", "rev-vdW-DF2": {"outcomes": {"50 to 650 °C": "no growth of Ru, with solid C favoured"}, "°C": [100, 150, 200, 250, 300, 350, 400], "Ru in a cycle": [0, 0, 0, 0, 0, 0, 0], "Ru from the precursor alone, with no sink for its carbon": [0, 0, 0, 0, 0, 0, 0], "Ru from the precursor alone, if its residues can form solids, and its carbon graphite, with no barrier": [0, 0, 0, 1.5, 3.6, 25, 530], "C left in broken ligands by its first dose": [20, 20, 20, 19, 19, 19, 19], "at_400_°C_where_the_cycles_give_no_growth": {"left_on_each_nm2": {"CCHCHC(C)CHC*": 2.1, "CCHCHC*": 1.0, "CCHC*": 0.25, "O*": 0.078}, "most_limiting_step": "C2* + O* → CCO*, in the dose and purge of CH3CH2OH. Its barrier on the bare face is 2.10 eV. Made ten times faster both ways, it raises the growth a few cycles later from 9e-06 to 1.5e-05, the most of 2 tried that pile up no residue. Over the last 20 of 200 more cycles the mean growth is 1.7e-06 with that haste, and 7.5e-07 without."}}, "r²SCAN+rVV10": {"outcomes": {"50 to 650 °C": "no growth of Ru, with solid C favoured"}, "°C": [100, 150, 200, 250, 300, 350, 400], "Ru in a cycle": [0, 0, 0, 0, 0, 0, 0], "Ru from the precursor alone, with no sink for its carbon": [0, 0, 0, 0, 0, 0, 0], "Ru from the precursor alone, if its residues can form solids, and its carbon graphite, with no barrier": [0, 0, 0, 0, 1.6, 4.0, 42], "C left in broken ligands by its first dose": [21, 20, 20, 20, 19, 19, 19], "at_400_°C_where_the_cycles_give_no_growth": {"left_on_each_nm2": {"CCHCHC(C)CHC*": 1.7, "CCHCHC*": 1.5, "CCHC*": 0.25, "O*": 0.19}, "most_limiting_step": "The face is still slowly filling with C, of which the doses remove less than they bring."}}, "optB88-vdW": {"outcomes": {"50 to 650 °C": "no growth of Ru, with solid C favoured"}, "°C": [100, 150, 200, 250, 300, 350, 400], "Ru in a cycle": [0, 0, 0, 0, 0, 0, 0], "Ru from the precursor alone, with no sink for its carbon": [0, 0, 0, 0, 0, 0, 0], "Ru from the precursor alone, if its residues can form solids, and its carbon graphite, with no barrier": [0, 0, 0, 1.2, 3.9, 30, 380], "C left in broken ligands by its first dose": [18, 18, 18, 18, 18, 18, 18], "at_400_°C_where_the_cycles_give_no_growth": {"left_on_each_nm2": {"CCHCHC(C)CHC*": 2.2, "CCHCHC*": 0.93, "CCHC*": 0.18, "O*": 0.066}, "most_limiting_step": "None was found within a few cycles, but making C2* + O* → CCO* ten times faster both ways helps later. Over the last 20 of 200 more cycles the mean growth is 1e-05 with that haste, and 6.5e-06 without. No other step was followed so long."}}, "RPBE": {"outcomes": {"50 to 500 °C": "no growth of Ru", "525 to 650 °C": "no growth of Ru, with solid C favoured"}, "°C": [100, 150, 200, 250, 300, 350, 400], "Ru in a cycle": [0, 0, 0, 0, 0, 0, 0], "Ru from the precursor alone, with no sink for its carbon": [0, 0, 0, 0, 0, 0, 0], "Ru from the precursor alone, if its residues can form solids, and its carbon graphite, with no barrier": [0, 0, 0, 0, 0, 0, 0], "C left in broken ligands by its first dose": [0, 0, 0, 0, 0, 0, 0], "at_400_°C_where_the_cycles_give_no_growth": {"left_on_each_nm2": {"C*": 0.45, "O*": 0.16}, "most_limiting_step": "Ru(EtCp)(dmpd)* → Ru(cyclo[C(CHCH3)CHCHCHCH])(dmpd)* + H*, in the dose and purge of Ru(EtCp)(dmpd). Its barrier on the bare face is 0.55 eV. Made ten times faster both ways, it raises the growth a few cycles later from 1.7e-08 to 1.7e-07, the most of 54 tried that pile up no residue. Over the last 20 of 200 more cycles the mean growth is 9.6e-08 with that haste, and 9.6e-09 without."}}, "rev-vdW-DF2, if every adsorbate crowds every other": {"50 to 650 °C": "no growth of Ru, with solid C favoured"}}, "one_simulated_cycle": {"about": "Cycle 100 of rev-vdW-DF2's simulation at 400 °C, on each nm². Only the largest amounts are given.", "doses": [{"dose": "Ru(EtCp)(dmpd)", "gases_given_off_less_taken_up": {"H2(g)": 0.0053}, "left_after_its_purge": {"CCHCHC(C)CHC*": 2.1, "CCHCHC*": 0.99, "CCHC*": 0.26, "O*": 0.078}}, {"dose": "CH3CH2OH", "gases_given_off_less_taken_up": {"CH3CH2OH(g)": -0.02, "CH3CHO(g)": 0.018, "H2(g)": 0.016}, "left_after_its_purge": {"CCHCHC(C)CHC*": 2.1, "CCHCHC*": 1.0, "CCHC*": 0.25, "O*": 0.078}}]}, "simulated_window_up_to_400_°C": {"rev-vdW-DF2": "none", "r²SCAN+rVV10": "none", "optB88-vdW": "none", "RPBE": "none", "agreement": "No functional has one.", "rev-vdW-DF2, if every adsorbate crowds every other": "none"}}